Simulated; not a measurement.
{"formula": "Hf3Al3N", "space_group": "Fd-3m", "property": "Bader charges", "method": {"name": "r²SCAN, with Bader's analysis of the density", "program": "our DFT code", "known_error": "In our tests on over 100 crystals, our DFT code's and VASP's mean charges of an element differed by 0.01 e in the median, and by about 0.3 e at most, in perchlorates, where our DFT code's match a calculation with all the electrons."}, "notes": ["Sites are numbered by element in the order of the structure's list, and are given only where an element's atoms differ by 0.05 e or more.", "A Bader charge is not an oxidation state: in a salt it's usually smaller, and in an alloy it also counts how the atoms share the space.", "Our own script averages the atoms' charges, and gives any maximum of the density on a bond between two like atoms of a non-metal or metalloid to those atoms.", "Electrons between the atoms, as in an electride, count as an atom's unless the density has a maximum there.", "The values leave out spin–orbit coupling."], "values": {"mean_charges_e": {"Hf": 1.27, "Al": -0.62, "N": -1.94}, "charges_of_unlike_sites_e": {"Al1": -0.45, "Al2": -0.71}, "mean_basin_volumes_Å3": {"Hf": 15.2, "Al": 18.0, "N": 11.7}}, "structure": {"origin_choice": 2, "cell": {"a": 12.12}, "sites": [["Hf", "48f", 0.4406, 0.125, 0.125], ["Al", "16c", 0, 0, 0], ["Al", "32e", 0.2105, 0.2105, 0.2105], ["N", "16d", 0.5, 0.5, 0.5]], "relaxed_in": "r²SCAN", "starting_structure": "a calculated one from the Alexandria database"}, "ground_state": {"method": "r²SCAN", "program": "our DFT code", "energy_above_hull_meV_per_atom": 37, "magnetic_order": "none"}, "run_times": {"this_property": ["Our DFT code, r²SCAN single point with Bader charges (28 atoms, 6×6×6 k-mesh): 29 s on 16 vCPUs (AMD EPYC)."]}}